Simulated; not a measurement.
{"formula": "YNbO4", "space_group": "I4_1/a", "property": "dielectric response", "method": {"name": "r²SCAN perturbation theory, at 0 K", "program": "dft", "known_error": "In our tests against measurements, in r²SCAN, electronic permittivities under 5, in transition metals' compounds, were typically 10% off (4 crystals), and static ones under 20 were 4% off (85, mostly measured at room temperature)."}, "notes": ["The indices and the reflectance, at normal incidence, hold well below the gap and above the vibrations, and the polarisability is by Clausius and Mossotti's relation. A single permittivity is a mean over directions, and the single index and the reflectance follow from the mean electronic permittivity. The principal indices are listed lowest first, and the birefringence is their spread.", "Tensors have x along a and y in the plane of a and b, and a Born tensor is that of the atom at its site's listed position, with a row for each direction of the field.", "The listed frequencies are harmonic, at Γ and transverse, with each degenerate set given once. Stability away from Γ wasn't calculated.", "The remaining notes are on the crystal's structure and ground state.", "A measured crystal that otherwise matches it is reported with a distortion to a lower symmetry, which the calculated one lacks.", "In a wide-gap oxide of Ti, V, Nb, Ta, Mo or W, the gap in r²SCAN is typically 0 to 15% below the measured edge of absorption, by our tests."], "structure": {"origin_choice": 2, "cell": {"a": 5.198, "c": 10.983}, "sites": [["Y", "4a", 0, 0.25, 0.125], ["Nb", "4b", 0, 0.25, 0.625], ["O", "16f", 0.1774, 0, 0.2853]], "relaxed_in": "r²SCAN", "starting_structure": "a calculated one from the Materials Project"}, "values": {"static_permittivity": 18.6, "electronic_permittivity": 4.42, "ionic_permittivity": 14.2, "refractive_index": 2.1, "principal_refractive_indices": [2.059, 2.123, 2.123], "birefringence": 0.065, "reflectance_below_the_gap": 0.126, "electronic_polarisability_Å3_per_formula_unit": 9.43, "static_permittivity_tensor": [[20.8, 0, 0], [0, 20.8, 0], [0, 0, 14.1]], "electronic_permittivity_tensor": [[4.51, 0, 0], [0, 4.51, 0], [0, 0, 4.24]], "born_charges_e": [{"site": "Y", "mean": 4.28, "tensor": [[4.44, 0.26, 0], [-0.26, 4.44, 0], [0, 0, 3.96]]}, {"site": "Nb", "mean": 5.31, "tensor": [[5.43, -0.3, 0], [0.3, 5.43, 0], [0, 0, 5.09]]}, {"site": "O", "mean": -2.4, "tensor": [[-2.25, -0.86, 0.51], [-0.88, -2.69, 0.71], [0.39, 0.8, -2.26]]}], "infrared_active_frequencies_cm-1": [135, 150, 219, 223, 349, 460, 639, 642], "permittivity_that_each_adds": [5.2, 0.19, 2.91, 2.09, 1.15, 0.46, 0.54, 1.62], "other_optical_frequencies_cm-1": [110, 153, 202, 211, 239, 277, 316, 344, 351, 430, 446, 531, 692, 722, 798, 801], "highest_polar_longitudinal_frequency_cm-1": 831}, "measured": ["Measured on YNbO4 (M fergusonite (monoclinic), C2/c): highest zone-centre phonon 815 cm⁻¹ (powder, Raman-active modes only, Raman spectroscopy).", "Measured on YNbO4 (M fergusonite (monoclinic), C2/c): highest zone-centre phonon 832 cm⁻¹ (Raman-active modes only, Raman spectroscopy)."], "ground_state": {"method": "r²SCAN", "program": "dft", "energy_above_hull_meV_per_atom": 0, "magnetic_order": "none"}, "notes_on_the_results": {"notes": ["Of the 14.2 that the ions add to the mean permittivity, 5.20 comes from the vibration at 135 cm⁻¹ (kinetic energy 88% O and 12% Nb), 2.91 from that at 219 cm⁻¹ (61% Y, 24% Nb and 15% O) and 2.09 from that at 223 cm⁻¹ (60% O and 38% Y). The polar vibrations' mean frequency, weighted by what each adds and taken over inverse squares, is 185 cm⁻¹.", "The lowest optical vibration's kinetic energy is 65% Nb and 26% O, and the highest one's 100% O.", "The structure's symmetry forbids piezoelectricity."]}, "run_times": {"this_property": ["r²SCAN DFPT Γ-point phonons, permittivity and Born charges with their ground state (12 atoms, 75 k-points): 1.8 min on 16 vCPUs (Intel Xeon)."]}}